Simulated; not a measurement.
{"formula": "Mn3AlO6", "space_group": "P-1", "property": "electric field gradients and quadrupole couplings", "method": {"name": "r²SCAN+U (U = 1.7 eV on Mn)", "program": "dft", "known_error": "In our tests on 74 crystals, none a known magnet or with a U, 83 quadrupole couplings lay typically 10% from the measured ones, but small ones can be far off, and in four salts with nearly degenerate d orbitals Fe's Mössbauer splittings were mostly 1.6 to 3 times too large."}, "notes": ["The gradients are for atoms at rest. Vzz is the tensor's principal value of largest size. A coupling is the size of eQVzz/h, for the isotope's tabulated quadrupole moment Q (Stone, IAEA, INDC(NDS)-0833, 2021). A site's number counts its element's sites in the structure's order.", "The gradients are those of the magnetic state, whose order, uneven filling of the orbitals or slight distortion can give a site a gradient or an asymmetry that the structure's symmetry forbids. Where it makes a site's atoms differ, the largest is given. An NQR line leaves out the hyperfine field of that order, which would split it.", "The remaining notes are on the crystal's structure and ground state.", "r²SCAN+U can choose the wrong magnetic order, or give one to a crystal that really has none."], "caution": "Some of these results are doubtful; see the notes after them.", "structure": {"cell": {"a": 5.812, "b": 5.941, "c": 14.533, "alpha": 86.54, "beta": 89.28, "gamma": 60.91}, "sites": [["Mn", "1a", 0, 0, 0], ["Mn", "1c", 0, 0.5, 0], ["Mn", "1d", 0.5, 0, 0], ["Mn", "1h", 0.5, 0.5, 0.5], ["Mn", "2i", 0.1467, 0.1967, 0.1749], ["Mn", "2i", 0.1724, 0.6481, 0.6643], ["Mn", "2i", 0.3164, 0.3482, 0.3369], ["Mn", "2i", 0.3172, 0.8564, 0.3326], ["Al", "2i", 0.177, 0.161, 0.5549], ["Al", "2i", 0.4918, 0.5015, 0.1306], ["O", "2i", 0.0036, 0.0541, 0.2638], ["O", "2i", 0.0089, 0.4897, 0.2704], ["O", "2i", 0.1602, 0.1831, 0.9446], ["O", "2i", 0.1614, 0.6799, 0.4096], ["O", "2i", 0.1697, 0.6621, 0.9054], ["O", "2i", 0.1753, 0.1833, 0.4319], ["O", "2i", 0.3192, 0.3404, 0.0914], ["O", "2i", 0.3343, 0.8261, 0.0763], ["O", "2i", 0.3438, 0.82, 0.5924], ["O", "2i", 0.3464, 0.3239, 0.5945], ["O", "2i", 0.4362, 0.0516, 0.2613], ["O", "2i", 0.4714, 0.5161, 0.2526]], "relaxed_in": "r²SCAN+U (U = 1.7 eV on Mn)", "starting_structure": "a calculated one from the Materials Project"}, "values": {"sites": {"Mn1": {"Vzz_1e21_V_per_m2": -1.88, "asymmetry": 0.94, "isotope": "55Mn", "quadrupole_coupling_size_MHz": 15.0, "highest_NQR_line_MHz": 4.0}, "Mn2": {"Vzz_1e21_V_per_m2": 3.4, "asymmetry": 0.35, "isotope": "55Mn", "quadrupole_coupling_size_MHz": 27.1, "highest_NQR_line_MHz": 7.95}, "Mn3": {"Vzz_1e21_V_per_m2": 2.04, "asymmetry": 0.75, "isotope": "55Mn", "quadrupole_coupling_size_MHz": 16.3, "highest_NQR_line_MHz": 4.48}, "Mn4": {"Vzz_1e21_V_per_m2": 2.61, "asymmetry": 0.77, "isotope": "55Mn", "quadrupole_coupling_size_MHz": 20.8, "highest_NQR_line_MHz": 5.71}, "Mn5": {"Vzz_1e21_V_per_m2": -1.33, "asymmetry": 0.84, "isotope": "55Mn", "quadrupole_coupling_size_MHz": 10.6, "highest_NQR_line_MHz": 2.88}, "Mn6": {"Vzz_1e21_V_per_m2": -3.01, "asymmetry": 0.39, "isotope": "55Mn", "quadrupole_coupling_size_MHz": 24.0, "highest_NQR_line_MHz": 7.0}, "Mn7": {"Vzz_1e21_V_per_m2": 1.81, "asymmetry": 0.73, "isotope": "55Mn", "quadrupole_coupling_size_MHz": 14.4, "highest_NQR_line_MHz": 3.99}, "Mn8": {"Vzz_1e21_V_per_m2": -1.52, "asymmetry": 0.71, "isotope": "55Mn", "quadrupole_coupling_size_MHz": 12.1, "highest_NQR_line_MHz": 3.37}, "Al1": {"Vzz_1e21_V_per_m2": -0.43, "asymmetry": 0.51, "Vzz_axis": "towards a neighbouring O", "isotope": "27Al", "quadrupole_coupling_size_MHz": 1.52, "highest_NQR_line_MHz": 0.435}, "Al2": {"Vzz_1e21_V_per_m2": 0.6, "asymmetry": 0.98, "isotope": "27Al", "quadrupole_coupling_size_MHz": 2.12, "highest_NQR_line_MHz": 0.564}, "O1": {"Vzz_1e21_V_per_m2": -3.37, "asymmetry": 0.16, "isotope": "17O", "quadrupole_coupling_size_MHz": 2.09, "highest_NQR_line_MHz": 0.623}, "O2": {"Vzz_1e21_V_per_m2": -7.36, "asymmetry": 0.56, "isotope": "17O", "quadrupole_coupling_size_MHz": 4.56, "highest_NQR_line_MHz": 1.3}, "O3": {"Vzz_1e21_V_per_m2": -4.07, "asymmetry": 0.24, "isotope": "17O", "quadrupole_coupling_size_MHz": 2.52, "highest_NQR_line_MHz": 0.746}, "O4": {"Vzz_1e21_V_per_m2": -4.18, "asymmetry": 0.62, "isotope": "17O", "quadrupole_coupling_size_MHz": 2.59, "highest_NQR_line_MHz": 0.729}, "O5": {"Vzz_1e21_V_per_m2": 3.84, "asymmetry": 0.71, "isotope": "17O", "quadrupole_coupling_size_MHz": 2.38, "highest_NQR_line_MHz": 0.66}, "O6": {"Vzz_1e21_V_per_m2": 4.49, "asymmetry": 0.63, "isotope": "17O", "quadrupole_coupling_size_MHz": 2.78, "highest_NQR_line_MHz": 0.781}, "O7": {"Vzz_1e21_V_per_m2": 3.43, "asymmetry": 0.82, "isotope": "17O", "quadrupole_coupling_size_MHz": 2.12, "highest_NQR_line_MHz": 0.578}, "O8": {"Vzz_1e21_V_per_m2": -3.89, "asymmetry": 0.56, "isotope": "17O", "quadrupole_coupling_size_MHz": 2.41, "highest_NQR_line_MHz": 0.685}, "O9": {"Vzz_1e21_V_per_m2": -4.18, "asymmetry": 0.71, "isotope": "17O", "quadrupole_coupling_size_MHz": 2.59, "highest_NQR_line_MHz": 0.718}, "O10": {"Vzz_1e21_V_per_m2": -4.03, "asymmetry": 0.64, "isotope": "17O", "quadrupole_coupling_size_MHz": 2.49, "highest_NQR_line_MHz": 0.7}, "O11": {"Vzz_1e21_V_per_m2": -3.6, "asymmetry": 0.62, "isotope": "17O", "quadrupole_coupling_size_MHz": 2.23, "highest_NQR_line_MHz": 0.628}, "O12": {"Vzz_1e21_V_per_m2": -4.0, "asymmetry": 0.92, "isotope": "17O", "quadrupole_coupling_size_MHz": 2.48, "highest_NQR_line_MHz": 0.664}}}, "ground_state": {"method": "r²SCAN+U", "program": "dft", "energy_above_hull_meV_per_atom": 89, "magnetic_order": "ferrimagnetic", "kind_of_order_is_decided_in_this_method": false}, "notes_on_the_results": {"notes": ["By Löwdin's projections, Al1's p orbital along the axis of Vzz holds 0.41 electrons, and the two across it 0.42 each on average; Al2's p orbital along the axis of Vzz holds 0.40 electrons, and the two across it 0.41 each on average. These counts move charge from anions to cations, so they compare only between sites with like neighbours, and to about 0.03 electron. In our tests an imbalance of under 0.2 electron followed the gradient poorly.", "At Mn1, Mn2, Mn3, Mn4, Mn5, Mn6, Mn7, Mn8, O1, O2, O3, O4, O5, O6, O7, O8, O9, O10, O11 and O12, a coarser mesh of k-points may change the gradient by up to a quarter, or by 0.04 × 10²¹ V/m² where it is small.", "Where the asymmetry is near 1, Vzz's sign and axis say little.", "The remaining notes are on the crystal's structure and ground state.", "The electrons with a U may settle in several states, and this is the lowest that a search found in this cell.", "The ground state's Fermi level lies about 0.3 eV below a gap of about 0.4 eV, with 1 hole between them for every 40 atoms.", "The crystal comes out as a metal with its U, which suits insulators: a U favours moments, and an order of charges or orbitals that would open a gap can be missed.", "Another order lies too close to the ground state for the kind of order to be decided.", "r²SCAN+U can leave a compound of trivalent Mn without a gap, and in another magnetic order, where the real one is an insulating antiferromagnet.", "The search for its ground state included starts in which octahedra of Mn had been given a Jahn–Teller distortion, and the lowest state came from those. Other distortions weren't searched for, so the crystal may be unstable against one.", "Its competing phases had fewer starts in their searches, so one with Mn may have a lower state too, which would raise the energy above the hull."]}, "run_times": {"this_property": ["r²SCAN+U single point with electric field gradients, 2 runs (40 atoms, spin-polarised): 4.4 min (140 k-points) and 27 min (270 k-points) on 16 vCPUs (Intel Xeon).", "r²SCAN+U single point (40 atoms, 225 k-points, spin-polarised): 12 min on 16 vCPUs (Intel Xeon).", "Together these used 11 vCPU-hours."]}}